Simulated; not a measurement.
{"formula": "InAlSb2", "space_group": "R3m", "property": "orbital make-up of the electronic states", "method": {"name": "r²SCAN+rVV10, with Löwdin's projections of the states", "program": "our DFT code", "known_error": "In our tests on 61 crystals, our DFT code and VASP agreed within 0.05 eV on a centre and 1 point on a share nine times in ten, but another choice of orbitals often changes a share by 10 to 60% of itself, and typically moves a centre by 0.1 eV, or by 0.3 for an early metal's d and 0.7 for a metal's p."}, "notes": ["Our DFT code projects the states on free atoms' orbitals, made orthogonal by Löwdin's method, and our own script averages over energy, so counts and shares are approximate.", "A shell's centre is the mean energy of the middle 80% of its filled states, over all its element's atoms, and its marks are the means around their 10% and 90% points. Its count includes its share of the bonds, so a formally empty shell has one too.", "Energies are from the valence-band top, and states are counted down to −17 eV. A shell may have gaps between its marks, so its centre is a mean and needn't be a level. Weight in a distant band can pull a mark far out, and the centre too.", "The shares of the highest filled and the lowest empty state are means over any states that are degenerate with them. Those within 0.3 eV can differ, since a flatter band nearby can outweigh that state.", "The rest of the states lies in shells that aren't named, such as most elements' outer s, or in no orbital, as between the atoms.", "These states are calculated without spin–orbit coupling, which would split In 5p and Sb 5p.", "The remaining notes are on the crystal's structure and ground state.", "Without spin–orbit coupling, a narrow gap in r²SCAN+rVV10 of a compound of Sb, Te, Hg or Tl can be too wide as well as too narrow.", "With spin–orbit coupling a gap in r²SCAN+rVV10 is usually too narrow, so it needn't be nearer the real one than the gap without."], "values": {"filled_shells": {"In 5s": {"electrons_per_atom": 1.1, "centre_eV": -6.01, "lower_mark_eV": -10.1, "upper_mark_eV": -3.3}, "In 5p": {"electrons_per_atom": 1.9, "centre_eV": null, "lower_mark_eV": null, "upper_mark_eV": -1.0}, "Al 3p": {"electrons_per_atom": 1.9, "centre_eV": null, "lower_mark_eV": null, "upper_mark_eV": -1.4}, "Sb 5s": {"electrons_per_atom": 1.4, "centre_eV": -9.51, "lower_mark_eV": -10.5, "upper_mark_eV": -6.2}, "Sb 5p": {"electrons_per_atom": 3.6, "centre_eV": -2.68, "lower_mark_eV": -5.5, "upper_mark_eV": -1.0}}, "shares_within_0.3_eV_of_the_valence_band_top_percent": {"Sb 5p": 81, "In 5p": 14, "Al 3p": 3, "the rest": 2}, "shares_within_0.3_eV_of_the_conduction_band_bottom_percent": {"In 5s": 21, "Al 3p": 20, "Sb 5s": 19, "Sb 5p": 16, "In 5p": 7, "the rest": 16}, "shares_of_the_highest_filled_state_percent": {"Sb 5p": 85, "In 5p": 12, "Al 3p": 1, "the rest": 2}, "shares_of_the_lowest_empty_state_percent": {"Sb 5s": 38, "In 5s": 31, "Sb 5p": 1, "the rest": 30}}, "structure": {"cell": {"a": 4.48, "c": 21.959}, "sites": [["In", "3a", 0, 0, 0], ["Al", "3a", 0, 0, 0.4989], ["Sb", "3a", 0, 0, 0.1285], ["Sb", "3a", 0, 0, 0.6199]], "relaxed_in": "r²SCAN+rVV10", "starting_structure": "a calculated one from the Alexandria database"}, "ground_state": {"method": "r²SCAN+rVV10", "program": "our DFT code", "energy_above_hull_meV_per_atom": 15, "magnetic_order": "none"}, "notes_on_the_results": {"notes": ["Part of In 5p lies far down, among the s bands, which pull its lower mark down to −9.6 eV, and can pull its centre too, which comes out at −3.54 eV, so neither is given as a value.", "Part of Al 3p lies far down, among the s bands, which pull its lower mark down to −9.7 eV, and can pull its centre too, which comes out at −3.88 eV, so neither is given as a value.", "The remaining notes are on the crystal's structure and ground state.", "The crystal lies 15 meV per atom above another structure of this formula, one from Alexandria in space group I-42d."]}, "run_times": {"this_property": ["Our DFT code, r²SCAN+rVV10 single point with density of states (4 atoms, 8×8×8 k-mesh, 15×15×15 k-mesh for the density of states): 15 s on 16 vCPUs (AMD EPYC)."]}}